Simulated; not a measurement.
{"formula": "WMo2Se2S4", "space_group": "P-6m2", "property": "band gap", "method": {"name": "HSE06, without phonons or spin–orbit coupling, but for the values that name the coupling", "program": "dft", "known_error": "In our tests on 150 semiconductors to which it gave 1 to 4 eV, HSE06 missed the measured gap by 0.3 eV on average, and was up to about 1 eV too narrow in ionic ones."}, "notes": ["The change that spin–orbit coupling makes to the gap is from HSE06 made self-consistent with it.", "In our tests on 16 gaps under 4 eV, HSE06 with the coupling was 0.2 eV narrower than measured on average, and it can be 1 eV narrower in an ionic crystal."], "caution": "The crystal's structure or ground state is in some doubt; see the notes after the results.", "structure": {"cell": {"a": 3.214, "c": 19.597}, "sites": [["W", "1a", 0, 0, 0], ["Mo", "2h", "1/3", "2/3", 0.327], ["Se", "2h", "1/3", "2/3", 0.0866], ["S", "2g", 0, 0, 0.2483], ["S", "2g", 0, 0, 0.4057]], "relaxed_in": "r²SCAN+rVV10", "starting_structure": "a calculated one from the Alexandria database"}, "values": {"band_gap_eV": 1.01, "gap_type": "direct", "valence_top_at": "H", "conduction_bottom_at": "H", "least_direct_gap_eV": 1.01, "band_gap_with_spin_orbit_eV": 0.72, "least_direct_gap_with_spin_orbit_eV": 0.72}, "ground_state": {"method": "r²SCAN+rVV10", "program": "dft", "energy_above_hull_meV_per_atom": 41, "band_gap_eV": 0.76, "band_gap_with_spin_orbit_eV": 0.53, "magnetic_order": "none"}, "notes_on_the_results": {"notes": ["The conduction bands are as low at K, to within 0.01 eV.", "The remaining notes are on the crystal's structure and ground state.", "Another structure of this formula, one from the Materials Project in space group P3m1, lies 6 meV per atom below the crystal."]}, "run_times": {"this_property": ["HSE06 single point with band energies, 2 runs (9 atoms): 17 s (25 k-points, bands at 2 k-points) and 31 s (162 k-points, bands at 1 k-point) on 16 vCPUs (AMD EPYC).", "HSE06 single point (9 atoms, 162 k-points): 25 s on 16 vCPUs (AMD EPYC).", "HSE06+SOC single point with band energies (9 atoms, 25 k-points, bands at 2 k-points): 83 s on 16 vCPUs (AMD EPYC).", "Together these used 42 vCPU-minutes."]}}